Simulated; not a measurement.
{"material": "amorphous Al₄₂Mg₂₄Hf₂₂Y₁₂ oxide", "nominal_atomic_percent": {"Al": 16.87, "Hf": 8.84, "Mg": 9.64, "O": 59.84, "Y": 4.82}, "how_its_cells_were_made": "The learned potential PET-MAD-S 1.6 cooled 6 melts of about 102 atoms (starting temperature 3600 to 4300 K) at 78 to 95 K/ps, with its pressure corrected to DFT's, to 45% of their starting temperature, and then to 300 K in a few ps. VASP, in r²SCAN+rVV10 without spin, then relaxed each glass's atoms and volume at 0 K. Springs kept the hot anions from pairing. So fast a quench leaves more disorder than a real glass has, and the composition may really crystallise or unmix.", "cell": "Number 2 of 6. One cell's values scatter about the glass's.", "atoms_in_the_cell": {"Al": 17, "Hf": 9, "Mg": 10, "O": 61, "Y": 5}, "structure": {"method": "A learned potential's quench, last relaxed in r²SCAN+rVV10 by our DFT code.", "cubic_cell_side_angstrom": 10.57, "positions_angstrom": {"Al": [[7.23, 6.12, 9.74], [1.79, 10.2, 3.53], [8.33, 5.69, 3.56], [9.94, 7.19, 8.56], [4.99, 9.88, 3.28], [2.89, 0.25, 6.48], [3.29, 3.69, 0.37], [8.44, 3.73, 0.96], [7.67, 9.25, 1.88], [4.9, 8.05, 6.16], [4.46, 5.58, 8.64], [8.04, 9.12, 9.29], [6.99, 0.98, 3.92], [5.38, 7.2, 3.04], [1.71, 1.94, 9.01], [1.35, 4.28, 4.53], [0.08, 10.27, 7.87]], "Hf": [[7.42, 5.67, 6.59], [4.07, 2.36, 3.62], [6.65, 1.25, 0.74], [10.21, 8.48, 2.88], [0.43, 6.89, 5.68], [4.14, 3.05, 6.71], [10.27, 0.86, 5.3], [0.31, 5.3, 1.14], [2.84, 8.31, 8.47]], "Mg": [[2.63, 6.88, 0.57], [1.37, 5.1, 8.64], [10.08, 3.43, 6.86], [7.1, 2.99, 5.77], [2.64, 7.42, 3.38], [5.22, 8.19, 0.19], [0.33, 9.47, 0.06], [9.7, 2.13, 9.36], [3.78, 5.65, 5.56], [6.88, 3.37, 8.79]], "O": [[1.17, 8.48, 4.24], [5.88, 8.72, 2.24], [7.81, 1.82, 9.79], [9.27, 8.86, 1.11], [7.62, 0.43, 2.36], [4.03, 6.7, 2.01], [1.29, 9.97, 1.69], [0.97, 7.0, 1.89], [10.09, 1.36, 7.29], [0.28, 2.69, 4.66], [2.04, 6.05, 4.65], [4.22, 9.54, 6.86], [4.47, 7.43, 4.55], [8.29, 8.72, 3.51], [7.04, 3.0, 1.67], [1.74, 8.27, 10.07], [8.18, 3.85, 7.37], [3.02, 1.56, 7.84], [9.97, 9.55, 6.27], [0.47, 4.88, 6.02], [9.71, 6.73, 4.06], [1.1, 7.08, 7.7], [10.38, 0.08, 3.44], [4.02, 3.59, 1.99], [6.64, 6.04, 3.14], [1.06, 4.17, 2.72], [1.69, 0.26, 5.22], [10.37, 5.93, 9.78], [1.8, 9.84, 7.61], [10.0, 3.04, 0.66], [7.64, 4.52, 10.23], [3.95, 6.92, 9.67], [4.69, 4.31, 10.03], [5.01, 1.37, 10.29], [2.4, 2.21, 0.07], [6.09, 10.14, 4.6], [3.36, 9.39, 3.11], [6.24, 5.6, 8.35], [4.12, 9.53, 9.74], [7.0, 9.69, 0.09], [8.21, 1.14, 5.17], [8.96, 5.08, 2.01], [3.98, 6.93, 7.16], [9.83, 9.08, 8.92], [2.46, 1.34, 2.91], [5.83, 2.29, 7.47], [2.08, 4.97, 0.13], [0.55, 0.65, 9.51], [5.47, 4.55, 6.08], [6.04, 2.43, 4.17], [9.21, 6.75, 6.88], [8.03, 4.7, 4.95], [6.58, 7.52, 6.16], [0.65, 3.28, 8.57], [3.97, 1.37, 5.49], [8.18, 7.38, 9.14], [3.11, 3.74, 4.9], [4.99, 0.8, 2.33], [7.22, 9.79, 7.9], [6.38, 6.74, 0.5], [3.22, 4.53, 7.81]], "Y": [[5.39, 0.31, 8.4], [3.25, 0.28, 0.86], [5.75, 4.84, 1.41], [7.87, 9.23, 5.77], [0.49, 2.05, 2.35]]}}, "density": {"method": "The volume that VASP's r²SCAN+rVV10 gave after the learned potential's quench.", "known_error": "It was 4% from the measured density (root mean square) in 45 oxide glasses and dense films.", "g_per_cm3": 5.24}, "thermal_conductivity": {"method": "Calculated by the harmonic theory of Allen and Feldman, in r²SCAN+rVV10 without spin, by our plane-wave PAW DFT code. That relaxed the cell's atoms again at its volume, to 0.003 eV/Å, and found its force constants by perturbation theory, at 500 eV and Γ. They were interpolated to 4×4×4 wavevectors, with the long-ranged forces of the Born charges. A mode's diffusivity sums its couplings to the others by the heat flux, and we gave that sum's delta function a Gaussian's standard deviation of 1.3 meV, which is four spacings of the lower half of the modes. The modes have Bose–Einstein statistics, and the structure is frozen at every temperature. Anharmonicity, the long free paths of sound waves, any electrons' heat and a film's interfaces are left out.", "known_error": "It usually reads low, and it failed its check on films. For about 55 bulk oxide glasses at room temperature, it gave a median 0.8 of the measured value, and 0.65 to 1.1 for eight in ten. About a quarter of those were measured as diffusivities, which we multiplied by our own heat capacities. For 19 oxide and nitride films the median was 0.8 too, but that range was 0.5 to 1.6, and it predicted the changes between one laboratory's films no better than assuming none. In–Zn and In–Ga–Zn oxides read 0.45 to 0.75, and no oxide of Hf or Zr could be checked. Other temperatures are nearly unchecked, and the cold values can be much lower still, as Si₃N₄'s was at 100 K.", "at_300_k_w_per_m_k": 0.991, "along_x_y_and_z_at_300_k_w_per_m_k": [0.993, 0.998, 0.981], "by_temperature_w_per_m_k": {"100 K": 0.418, "150 K": 0.629, "200 K": 0.79, "250 K": 0.907, "300 K": 0.991, "400 K": 1.1, "500 K": 1.16, "600 K": 1.19}}, "dielectric_response": {"method": "Perturbation theory in r²SCAN+rVV10 by our DFT code, on a shifted 2×2×2 mesh, with the ions' part from the harmonic modes at Γ. One soft mode can dominate that part in a cell.", "known_error": "These weren't themselves checked against measurements. In 356 oxide cells both constants were a median 2% above those of a method in VASP, whose static constant erred by about 25% against measured oxides. That one was 1.6 to 1.8 times too high for five of nine films with much La or Zr, and only 0.4 to 0.6 of the four highest measured constants, those of Nb₂O₅, SrTa₂O₆, LaLuO₃ and a bismuth borate.", "electronic_dielectric_constant": 3.41, "static_dielectric_constant": 14.8, "mean_born_charges_e": {"Al": 2.81, "Hf": 4.64, "Mg": 2.09, "O": -2.11, "Y": 3.7}}, "run_times": ["r²SCAN+rVV10 relaxation, perturbation theory with a field and Allen–Feldman sums in our DFT code (102 atoms): 431 s on 16 vCPUs (AMD EPYC)."]}